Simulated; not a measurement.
{"material": "amorphous Ta₀.₉Sr₀.₁O₂.₃₅ on Si", "family": "amorphous insulators on silicon, germanium and other cubic channels", "design": {"channel": "Si", "host": "Ta", "guest": "Sr", "share": 0.1, "nitrogen": 0}, "what": "one cell of amorphous Ta₀.₉Sr₀.₁O₂.₃₅", "formula": "Sr3Ta26O68", "method": "Quenched from the melt with the learned potential PET-MAD, which also gave the vibrations, and relaxed with its cell in r²SCAN (our DFT code). The gap with vibrations is from one snapshot, so its difference from the gap at rest is noisy. A gap is at Γ. It passes over one filled level for every 20 anions, and up to as many empty ones that are spread over fewer than ten atoms. The optical permittivity is from r²SCAN in VASP.", "check_against_measurements": {"summary": "This method failed its check, against internal photoemission from one group on 12 channels and photoemission from seven groups on silicon. Between channels, a change in the insulator's conduction edge over the channel's valence edge was 0.68 eV off (root mean square), where 0.5 was allowed and predicting no change gives 0.70. A change of insulator was 0.69 eV off for electrons, against 0.64, and 0.87 for holes, against 0.92. Without silica, both were about twice as far off as predicting no change. Against internal photoemission, the conduction edges of insulators other than silica lay 0.5 eV too low on silicon, on average, and 0.5 eV too high on germanium. Barriers for holes were 0.7 eV too high on average, and Al₂O₃'s and HfO₂'s on silicon 0.9 to 2.3 eV too high. Nine of the alloy channels weren't compared, SiGe among them. The channel's gap, which the barrier for electrons subtracts, is unchecked, as are the density, the permittivity and the bonds.", "properties": {}}, "caveats": ["By our own rule, a cell is partly crystallised if its cations' strongest Bragg peak is over half a perfect crystal's. Glassy ones have 0.15 to 0.4 of it, and some lie between.", "The hybrid's gaps of these glasses can miss those of real films by about 2 eV either way. Silica's is 9.9 eV against a measured 8.9 (Afanas'ev and Stesmans, 2000)."], "quench_ps": 14.4, "partly_crystallised": false, "density_g_cm3": 6.527, "optical_permittivity_zz": 3.634, "gap_ev": {"r2scan": 3.973, "hse06": 5.041, "dielectric_dependent_pbe0": 6.043, "dielectric_dependent_pbe0_with_vibrations": 5.881}, "cations": {"Sr": {"anions_around": 6.333, "median_bond_angstrom": 2.631}, "Ta": {"anions_around": 5.308, "median_bond_angstrom": 1.939}}, "largest_force_left_ev_angstrom": 0.039, "structure_from_learned_potential": {"lattice_angstrom": [[11.464, 0.0, 0.0], [0.0, 11.464, 0.0], [0.0, 0.0, 11.464]], "sites_fractional": [["Sr", 0.7161, 0.0466, 0.2156], ["O", 0.1054, 0.5621, 0.9057], ["O", 0.8742, 0.6109, 0.0577], ["O", 0.2057, 0.8838, 0.9261], ["Ta", 0.0897, 0.5543, 0.7408], ["Ta", 0.7527, 0.5205, 0.991], ["Ta", 0.1529, 0.8507, 0.0746], ["Ta", 0.9814, 0.933, 0.4344], ["O", 0.3159, 0.1632, 0.5789], ["O", 0.4906, 0.7427, 0.8633], ["O", 0.9991, 0.8334, 0.5812], ["Ta", 0.0096, 0.1282, 0.1602], ["O", 0.6723, 0.2215, 0.9182], ["O", 0.8448, 0.3156, 0.7708], ["O", 0.9604, 0.0413, 0.2872], ["Ta", 0.1694, 0.0032, 0.8024], ["Ta", 0.2726, 0.7745, 0.5983], ["O", 0.8381, 0.8144, 0.885], ["Ta", 0.7229, 0.4065, 0.7018], ["O", 0.9848, 0.8309, 0.0929], ["O", 0.2457, 0.1185, 0.897], ["O", 0.4526, 0.4426, 0.2553], ["O", 0.5236, 0.2263, 0.5148], ["O", 0.0977, 0.3872, 0.7453], ["O", 0.2293, 0.6353, 0.7086], ["Ta", 0.2185, 0.5325, 0.0277], ["O", 0.8226, 0.0814, 0.8509], ["O", 0.0138, 0.7842, 0.3613], ["Ta", 0.6515, 0.0936, 0.8208], ["Ta", 0.6615, 0.2585, 0.4467], ["Sr", 0.4362, 0.5613, 0.7724], ["O", 0.9636, 0.6677, 0.7553], ["O", 0.6945, 0.5597, 0.2696], ["O", 0.4104, 0.4153, 0.5776], ["Ta", 0.7018, 0.5876, 0.4416], ["Ta", 0.6084, 0.4264, 0.2294], ["O", 0.429, 0.7262, 0.6216], ["Ta", 0.4295, 0.2566, 0.6638], ["O", 0.6063, 0.4286, 0.4195], ["O", 0.7023, 0.102, 0.66], ["Ta", 0.175, 0.2668, 0.8519], ["O", 0.8631, 0.1577, 0.0883], ["O", 0.5118, 0.0615, 0.1649], ["O", 0.8147, 0.9052, 0.412], ["O", 0.7109, 0.1058, 0.4201], ["O", 0.7729, 0.321, 0.551], ["Ta", 0.4157, 0.9541, 0.2235], ["O", 0.2436, 0.9126, 0.6871], ["O", 0.2551, 0.506, 0.408], ["O", 0.6616, 0.738, 0.4685], ["O", 0.0294, 0.5436, 0.5801], ["O", 0.6236, 0.4479, 0.068], ["Ta", 0.5673, 0.8131, 0.9774], ["O", 0.3221, 0.3158, 0.7713], ["Ta", 0.8557, 0.226, 0.9246], ["Ta", 0.9217, 0.824, 0.7296], ["O", 0.4794, 0.6193, 0.4302], ["O", 0.498, 0.1413, 0.7576], ["O", 0.0952, 0.0283, 0.0747], ["O", 0.1277, 0.025, 0.4492], ["O", 0.3396, 0.0628, 0.3342], ["O", 0.3598, 0.5485, 0.9668], ["O", 0.2199, 0.4575, 0.1782], ["O", 0.1998, 0.3659, 0.9734], ["O", 0.8598, 0.6126, 0.4359], ["Ta", 0.8401, 0.7765, 0.0389], ["O", 0.5738, 0.3564, 0.7215], ["Ta", 0.167, 0.3813, 0.3128], ["Sr", 0.9778, 0.2392, 0.6042], ["O", 0.8384, 0.3827, 0.9988], ["Ta", 0.5026, 0.8027, 0.4771], ["O", 0.0178, 0.9369, 0.8011], ["Ta", 0.4093, 0.4719, 0.4236], ["O", 0.0194, 0.2234, 0.9203], ["O", 0.7036, 0.5369, 0.6012], ["O", 0.728, 0.5176, 0.8292], ["Ta", 0.0294, 0.6299, 0.4373], ["O", 0.7263, 0.8708, 0.1027], ["O", 0.0466, 0.5019, 0.3382], ["O", 0.2548, 0.9058, 0.1866], ["O", 0.1855, 0.6905, 0.0873], ["O", 0.3096, 0.2968, 0.3602], ["O", 0.7776, 0.8641, 0.6621], ["O", 0.1117, 0.2632, 0.4371], ["O", 0.6081, 0.9571, 0.8997], ["O", 0.5128, 0.8631, 0.321], ["Ta", 0.2424, 0.1481, 0.435], ["O", 0.4569, 0.8432, 0.0902], ["O", 0.6696, 0.2772, 0.2723], ["Ta", 0.7437, 0.9832, 0.5461], ["O", 0.1732, 0.7, 0.495], ["O", 0.0928, 0.2602, 0.209], ["O", 0.5766, 0.9301, 0.5442], ["O", 0.6744, 0.6811, 0.0036], ["O", 0.1185, 0.14, 0.7237], ["O", 0.9073, 0.0423, 0.5513], ["O", 0.3405, 0.8541, 0.4706]]}, "structure_after_r2scan": {"lattice_angstrom": [[11.786, -0.151, -0.012], [-0.151, 11.086, 0.192], [-0.012, 0.192, 11.796]], "sites_fractional": [["Sr", 0.7018, 0.053, 0.2135], ["O", 0.109, 0.5573, 0.904], ["O", 0.8669, 0.6076, 0.0466], ["O", 0.1783, 0.8748, 0.9303], ["Ta", 0.0977, 0.5527, 0.7433], ["Ta", 0.7409, 0.5165, 0.9952], ["Ta", 0.1406, 0.8491, 0.08], ["Ta", 0.9897, 0.9273, 0.4377], ["O", 0.3144, 0.1747, 0.5658], ["O", 0.4961, 0.7534, 0.8749], ["O", 0.0055, 0.8316, 0.5817], ["Ta", 0.9948, 0.1209, 0.1607], ["O", 0.6797, 0.26, 0.8436], ["O", 0.8693, 0.3383, 0.772], ["O", 0.9534, 0.0345, 0.2914], ["Ta", 0.1649, 0.9963, 0.8024], ["Ta", 0.2863, 0.7789, 0.6082], ["O", 0.8475, 0.8111, 0.8792], ["Ta", 0.7218, 0.397, 0.7189], ["O", 0.9742, 0.8283, 0.0964], ["O", 0.2417, 0.1091, 0.8995], ["O", 0.4721, 0.4472, 0.2873], ["O", 0.5242, 0.2222, 0.5124], ["O", 0.1093, 0.3834, 0.7454], ["O", 0.236, 0.6371, 0.7181], ["Ta", 0.2153, 0.529, 0.0271], ["O", 0.8094, 0.0859, 0.864], ["O", 0.0419, 0.7858, 0.365], ["Ta", 0.6493, 0.0969, 0.8048], ["Ta", 0.6662, 0.2488, 0.4608], ["Sr", 0.4462, 0.5688, 0.7877], ["O", 0.9664, 0.6536, 0.752], ["O", 0.7241, 0.5673, 0.2861], ["O", 0.3909, 0.4222, 0.5494], ["Ta", 0.7418, 0.5833, 0.4549], ["Ta", 0.6247, 0.4357, 0.2576], ["O", 0.4346, 0.7163, 0.6201], ["Ta", 0.4322, 0.2684, 0.6529], ["O", 0.6529, 0.4285, 0.4357], ["O", 0.7044, 0.0617, 0.6651], ["Ta", 0.187, 0.2637, 0.8486], ["O", 0.8604, 0.1504, 0.0803], ["O", 0.5028, 0.0778, 0.1616], ["O", 0.8259, 0.8781, 0.4188], ["O", 0.7138, 0.0936, 0.4227], ["O", 0.7605, 0.2878, 0.5836], ["Ta", 0.4098, 0.9624, 0.2197], ["O", 0.2511, 0.9108, 0.7019], ["O", 0.2071, 0.5234, 0.3971], ["O", 0.6371, 0.6975, 0.4707], ["O", 0.0525, 0.5387, 0.5799], ["O", 0.6299, 0.4501, 0.0974], ["Ta", 0.5695, 0.8242, 0.9879], ["O", 0.3278, 0.3138, 0.7654], ["Ta", 0.8671, 0.234, 0.914], ["Ta", 0.9243, 0.8129, 0.7236], ["O", 0.4213, 0.6416, 0.4089], ["O", 0.5011, 0.1462, 0.7399], ["O", 0.0927, 0.0297, 0.0857], ["O", 0.1295, 0.025, 0.4502], ["O", 0.3302, 0.0707, 0.3254], ["O", 0.3538, 0.559, 0.9739], ["O", 0.2118, 0.456, 0.1781], ["O", 0.2092, 0.3588, 0.9711], ["O", 0.8922, 0.6335, 0.4519], ["Ta", 0.8355, 0.7793, 0.0308], ["O", 0.5588, 0.3816, 0.6922], ["Ta", 0.1321, 0.3819, 0.3035], ["Sr", 0.9833, 0.2424, 0.6072], ["O", 0.8241, 0.3745, 0.9976], ["Ta", 0.4961, 0.7957, 0.4698], ["O", 0.013, 0.9402, 0.786], ["Ta", 0.3641, 0.4843, 0.407], ["O", 0.0225, 0.2233, 0.9122], ["O", 0.7532, 0.5235, 0.6116], ["O", 0.7008, 0.5119, 0.8395], ["Ta", 0.0581, 0.6227, 0.4381], ["O", 0.7255, 0.8833, 0.085], ["O", 0.0166, 0.4926, 0.333], ["O", 0.259, 0.9035, 0.1728], ["O", 0.1701, 0.684, 0.0904], ["O", 0.2879, 0.3164, 0.3538], ["O", 0.7857, 0.8335, 0.6521], ["O", 0.1027, 0.2588, 0.4281], ["O", 0.5952, 0.9786, 0.9102], ["O", 0.5054, 0.8778, 0.3223], ["Ta", 0.2423, 0.1536, 0.4286], ["O", 0.4649, 0.846, 0.1003], ["O", 0.6744, 0.2762, 0.2876], ["Ta", 0.7535, 0.9612, 0.5363], ["O", 0.1886, 0.7119, 0.5069], ["O", 0.061, 0.2685, 0.2011], ["O", 0.5944, 0.9106, 0.5324], ["O", 0.6732, 0.6838, 0.007], ["O", 0.1276, 0.143, 0.7238], ["O", 0.9074, 0.0399, 0.5442], ["O", 0.3558, 0.8785, 0.4922]]}, "run_times": ["r²SCAN and HSE06 on the channel's crystal in our DFT code (8 atoms): 26 s on 16 vCPUs (Intel Xeon).", "melt, quench and vibrations of the glass with PET-MAD, 6 runs (97 atoms): 2,061 to 2,220 s each on 4 vCPUs (AMD EPYC).", "r²SCAN relaxation of the glass in our DFT code, 6 runs (97 atoms): 237 to 556 s each on 16 vCPUs (AMD EPYC, Intel Xeon).", "levels of the glass in our DFT code, once with HSE06 and twice with dielectric-dependent PBE0, 6 runs (97 atoms): 220 to 418 s each on 16 vCPUs (AMD EPYC, Intel Xeon).", "melt and quench of the insulator on the channel with PET-MAD, 10 runs (208 atoms): 887 to 1,554 s each on 16 vCPUs (AMD EPYC).", "r²SCAN relaxation of the stack in our DFT code, 10 runs (208 atoms): 85 to 302 s each on 16 vCPUs (AMD EPYC)."]}